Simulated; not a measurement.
{"formula": "InSiTe3", "space_group": "C2/m", "property": "dielectric response", "method": {"name": "r²SCAN perturbation theory for the field, and r²SCAN+rVV10 finite displacements for the vibrations, at 0 K", "program": "dft", "known_error": "In our tests against measurements, in r²SCAN, electronic permittivities of main-group and closed-shell compounds were typically 4% too high (65 crystals), and static ones under 20 were 4% off (85, mostly measured at room temperature)."}, "notes": ["In our tests on crystals that have gaps under 1.5 eV and no Pb or Bi, the electronic permittivity was up to 40% off.", "The indices and the reflectance, at normal incidence, hold well below the gap and above the vibrations, and the polarisability is by Clausius and Mossotti's relation. A single permittivity is a mean over directions, and the single index and the reflectance follow from the mean electronic permittivity. The principal indices are listed lowest first, and the birefringence is their spread.", "Tensors have x along a and y in the plane of a and b, and a Born tensor is that of the atom at its site's listed position, with a row for each direction of the field. An element's sites are numbered in the structure's order.", "The listed frequencies are harmonic, at Γ and transverse, with each degenerate set given once. Stability away from Γ wasn't calculated.", "The values leave out spin–orbit coupling.", "The remaining notes are on the crystal's structure and ground state.", "Without spin–orbit coupling, a narrow gap in r²SCAN+rVV10 of a compound of Sb, Te, Hg or Tl can be too wide as well as too narrow.", "With spin–orbit coupling a gap in r²SCAN+rVV10 is usually too narrow, so it needn't be nearer the real one than the gap without."], "caution": "Some of these results are doubtful; see the notes after them.", "values": {"static_permittivity": 16.0, "electronic_permittivity": 10.3, "ionic_permittivity": 5.74, "refractive_index": 3.21, "principal_refractive_indices": [2.685, 3.437, 3.442], "birefringence": 0.757, "reflectance_below_the_gap": 0.275, "electronic_polarisability_Å3_per_formula_unit": 28.6, "static_permittivity_tensor": [[20.1, 0, 0.01], [0, 20.1, 0], [0.01, 0, 7.85]], "electronic_permittivity_tensor": [[11.8, 0, -0.06], [0, 11.8, 0], [-0.06, 0, 7.21]], "born_charges_e": [{"site": "In", "mean": 3.57, "tensor": [[4.38, 0, 0.02], [0, 4.37, 0], [0.03, 0, 1.96]]}, {"site": "Si", "mean": 1.59, "tensor": [[2.25, 0, 0], [0, 2.23, 0], [-0.03, 0, 0.29]]}, {"site": "Te1", "mean": -1.75, "tensor": [[-2.51, 0, -0.27], [0, -1.91, 0], [-0.11, 0, -0.83]]}, {"site": "Te2", "mean": -1.71, "tensor": [[-2.06, 0.25, 0.13], [0.26, -2.35, -0.23], [0.06, -0.1, -0.71]]}], "infrared_active_frequencies_cm-1": [75, 75, 79, 92, 94, 97, 113, 114, 156, 245, 355, 356], "permittivity_that_each_adds": [0.6, 0.69, 0.07, 0.81, 0.84, 0.1, 1.14, 0.97, 0.14, 0.03, 0.19, 0.18], "other_optical_frequencies_cm-1": [40, 54, 54, 81, 81, 105, 107, 114, 117, 126, 126, 146, 360, 360, 484], "highest_polar_longitudinal_frequency_cm-1": 364}, "structure": {"cell": {"a": 7.067, "b": 12.245, "c": 7.675, "beta": 107.58}, "sites": [["In", "4g", 0, 0.1669, 0], ["Si", "4i", 0.4477, 0, 0.8418], ["Te", "4i", 0.2461, 0, 0.2591], ["Te", "8j", 0.2449, 0.1696, 0.7413]], "relaxed_in": "r²SCAN+rVV10", "starting_structure": "a calculated one from the Alexandria database"}, "ground_state": {"method": "r²SCAN+rVV10", "program": "dft", "energy_above_hull_meV_per_atom": 0, "magnetic_order": "none"}, "notes_on_the_results": {"notes": ["Light that passes straight through the layers has indices of 3.437 and 3.442, which differ by 0.004. The least direct gap is only 0.85 eV in r²SCAN+rVV10, whose gaps are usually too narrow, so the electronic permittivity and the figures that grow with it may be too large. In our tests r²SCAN's ε∞ was 7% above measurement in GaAs, but 29% in Cu₂O, whose band edge has d states.", "For a field straight across the layers the static permittivity is 7.85. Of the 5.74 that the ions add to the mean permittivity, 1.14 comes from the vibration at 113 cm⁻¹ (kinetic energy 67% Te and 31% In), 0.97 from that at 114 cm⁻¹ (72% Te and 27% In) and 0.84 from that at 94 cm⁻¹ (79% Te and 21% In). The lowest vibration that adds 0.1 or more is at 75 cm⁻¹ (69% Te and 26% In), and adds 0.60. The polar vibrations' mean frequency, weighted by what each adds and taken over inverse squares, is 97 cm⁻¹.", "The lowest optical vibration's kinetic energy is 55% Te and 45% In, and the highest one's 99% Si.", "The structure's symmetry forbids piezoelectricity."]}, "run_times": {"this_property": ["r²SCAN+rVV10 finite-difference Γ-point phonons with their ground state (10 atoms, 80 k-points): 81 s on 16 vCPUs (AMD EPYC).", "r²SCAN DFPT permittivity and Born charges with their ground state (10 atoms, 80 k-points, 7×7×7 k-mesh for the density and further k-points of its own for the field's response): 2.8 min on 16 vCPUs (AMD EPYC).", "Together these used 67 vCPU-minutes."]}}